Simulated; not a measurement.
{"formula": "PbSn2GeBr8", "space_group": "P2/m", "property": "Bader charges", "method": {"name": "r²SCAN+rVV10, with Bader's analysis of the density", "program": "our DFT code", "known_error": "In our tests on over 100 crystals, our DFT code's and VASP's mean charges of an element differed by 0.01 e in the median, and by about 0.3 e at most, in perchlorates, where our DFT code's match a calculation with all the electrons."}, "notes": ["A Bader charge is not an oxidation state: in a salt it's usually smaller, and in an alloy it also counts how the atoms share the space.", "Our own script averages the atoms' charges, and gives any maximum of the density on a bond between two like atoms of a non-metal or metalloid to those atoms.", "The values leave out spin–orbit coupling.", "The remaining notes are on the crystal's structure and ground state.", "Without spin–orbit coupling, the gap in r²SCAN+rVV10 of a compound of Pb, Bi or Po can be far wider than the real one, as it is in PbTe and Bi₂Te₃.", "With spin–orbit coupling a gap in r²SCAN+rVV10 is usually too narrow, so it needn't be nearer the real one than the gap without."], "values": {"mean_charges_e": {"Pb": 1.22, "Sn": 1.22, "Ge": 1.03, "Br": -0.58}, "mean_basin_volumes_Å3": {"Pb": 25.5, "Sn": 23.4, "Ge": 17.8, "Br": 38.4}}, "structure": {"cell": {"a": 6.677, "b": 8.572, "c": 7.014, "beta": 90.16}, "sites": [["Pb", "1a", 0, 0, 0], ["Sn", "2l", 0.5, 0.2589, 0.5], ["Ge", "1b", 0, 0.5, 0], ["Br", "2m", 0.2503, 0, 0.6435], ["Br", "2n", 0.2328, 0.5, 0.6677], ["Br", "4o", 0.2501, 0.2672, 0.1499]], "relaxed_in": "r²SCAN+rVV10", "starting_structure": "a calculated one from the Alexandria database"}, "ground_state": {"method": "r²SCAN+rVV10", "program": "our DFT code", "energy_above_hull_meV_per_atom": 54, "magnetic_order": "none"}, "run_times": {"this_property": ["Our DFT code, r²SCAN+rVV10 single point with Bader charges (12 atoms, 96 k-points): 14 s on 16 vCPUs (Intel Xeon)."]}}